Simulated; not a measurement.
{"formula": "RhSi3P3", "space_group": "P2_1", "property": "Seebeck coefficient against doping and temperature", "of": {"carriers": "electrons"}, "method": {"name": "Boltzmann equation at a constant relaxation time, on r²SCAN's bands with spin–orbit coupling", "program": "The DFT code and BoltzTraP2 26.3.1", "known_error": "In our only tests with gaps over 1 eV in r²SCAN, on three oxides and TiCoSb, whose gaps reach 2.2 eV, it fell short of all 14 measured coefficients, typically by a third. Our checks add no k-points between the lines that a note describes, so a value can occasionally be off by several times what they show, above all where many bands cross near an edge, as in a supercell."}, "notes": ["Each mass is that of one parabolic band with as many electrons and the same conductivity or Seebeck coefficient.", "The values without an axis are for grains of all orientations side by side. In so low a symmetry the axes are the conductivity's principal ones, which are found anew at each doping and temperature.", "While one sign of carrier conducts, the coefficient depends on how the relaxation time changes with energy, and not on its length. The second set of values has scattering in proportion to the density of states, which in doped crystals missed measurements by more, nearly always falling short, and sometimes had the wrong sign.", "The highest power factor is sought among the dopings of 10¹⁷ to 10²¹ per cm³ that give the coefficient the carriers' own sign, and leave the Fermi level within 0.5 eV of the gap.", "Doping only moves the Fermi level in the static crystal's bands, which is crude at 10²¹ per cm³. Phonon drag and polarons are left out, and whether the crystal can be so doped or so heated isn't calculated.", "The remaining notes are on the crystal's structure and ground state.", "The gap in r²SCAN is typically 20 to 30% too narrow, by our tests."], "caution": "The crystal's structure or ground state is in some doubt; see the notes after the results.", "values": {"net_doping_per_cm3": [1e+18, 1e+19, 1e+20, 1e+21], "seebeck_coefficient_microvolt_per_K": {"300 K": [-577, -381, -196, -62], "600 K": [-676, -478, -284, -112], "900 K": [-724, -530, -333, -148]}, "seebeck_coefficient_with_scattering_by_density_of_states_microvolt_per_K": {"300 K": [-496, -302, -132, -9], "600 K": [-600, -403, -211, -49], "900 K": [-654, -461, -265, -88]}, "seebeck_coefficient_by_axis_microvolt_per_K": {"best conducting": {"300 K": [-581, -384, -195, -47], "600 K": [-665, -467, -271, -95], "900 K": [-709, -515, -318, -132]}, "second": {"300 K": [-570, -375, -198, -87], "600 K": [-694, -496, -303, -134], "900 K": [-743, -549, -353, -164]}, "third": {"300 K": [-569, -373, -199, -80], "600 K": [-697, -499, -307, -136], "900 K": [-753, -558, -362, -178]}}, "conductivity_over_relaxation_time_1e18_per_ohm_m_s": {"300 K": [0.044, 0.44, 4.3, 34], "600 K": [0.037, 0.37, 3.6, 29], "900 K": [0.029, 0.29, 2.9, 24]}, "conductivity_over_relaxation_time_by_axis_1e18_per_ohm_m_s": {"best conducting": {"300 K": [0.087, 0.87, 8.7, 61], "600 K": [0.07, 0.7, 6.8, 49], "900 K": [0.052, 0.52, 5.1, 39]}, "second": {"300 K": [0.03, 0.3, 2.9, 27], "600 K": [0.027, 0.27, 2.6, 24], "900 K": [0.023, 0.23, 2.3, 21]}, "third": {"300 K": [0.015, 0.15, 1.4, 14], "600 K": [0.014, 0.14, 1.3, 12], "900 K": [0.012, 0.12, 1.2, 11]}}, "undoped_seebeck_coefficient_microvolt_per_K": {"600 K": -149, "900 K": -102}, "undoped_seebeck_coefficient_with_scattering_by_density_of_states_microvolt_per_K": {"600 K": null, "900 K": -45}, "undoped_seebeck_coefficient_by_axis_microvolt_per_K": {"best conducting": {"600 K": -131, "900 K": -74}, "second": {"600 K": -104, "900 K": -63}, "third": {"600 K": -351, "900 K": -340}}, "undoped_conductivity_over_relaxation_time_1e18_per_ohm_m_s": {"600 K": 1.7e-05, "900 K": 0.0027}, "undoped_conductivity_over_relaxation_time_by_axis_1e18_per_ohm_m_s": {"best conducting": {"600 K": 3.2e-05, "900 K": 0.005}, "second": {"600 K": 1.2e-05, "900 K": 0.0022}, "third": {"600 K": 5.7e-06, "900 K": 0.00095}}, "undoped_carriers_of_each_sign_per_cm3": {"600 K": 250000000000000.0, "900 K": 5.1e+16}, "fermi_level_above_the_conduction_band_bottom_eV": {"300 K": [-0.1, -0.04, 0.03, 0.16], "600 K": [-0.27, -0.15, -0.03, 0.14], "900 K": [-0.47, -0.29, -0.11, 0.1]}, "conductivity_mass_in_electron_masses": {"300 K": [0.64, 0.64, 0.65, 0.83], "600 K": [0.77, 0.77, 0.79, 0.99], "900 K": [0.97, 0.97, 0.99, 1.2]}, "seebeck_mass_in_electron_masses": {"300 K": [1.9, 1.9, 2.0, 2.1], "600 K": [2.1, 2.1, 2.1, 2.1], "900 K": [2.1, 2.1, 2.1, 2.0]}, "highest_power_factor_over_relaxation_time_1e10_W_per_m_K2_s": {"300 K": 19, "600 K": 41, "900 K": 54}, "doping_at_that_power_factor_per_cm3": {"300 K": 3e+20, "600 K": 5e+20, "900 K": 7e+20}, "seebeck_coefficient_at_that_power_factor_microvolt_per_K": {"300 K": -129, "600 K": -164, "900 K": -177}, "gap_of_these_bands_eV": 1.41}, "structure": {"cell": {"a": 6.065, "b": 5.865, "c": 13.061, "beta": 90.02}, "sites": [["Rh", "2a", 0.012, 0, 0.3795], ["Rh", "2a", 0.4849, 0.0705, 0.8796], ["Si", "2a", 0.0626, 0.531, 0.9299], ["Si", "2a", 0.0849, 0.3751, 0.4515], ["Si", "2a", 0.1604, 0.5019, 0.1821], ["Si", "2a", 0.3739, 0.9655, 0.715], ["Si", "2a", 0.3719, 0.9456, 0.4279], ["Si", "2a", 0.4683, 0.9487, 0.1727], ["P", "2a", 0.0305, 0.1123, 0.6747], ["P", "2a", 0.1133, 0.1436, 0.9267], ["P", "2a", 0.1304, 0.1136, 0.2111], ["P", "2a", 0.3589, 0.5785, 0.6814], ["P", "2a", 0.4034, 0.6869, 0.9476], ["P", "2a", 0.4386, 0.5535, 0.4301]], "relaxed_in": "r²SCAN", "starting_structure": "a guess, made by putting other elements into another crystal's structure, and relaxing or resizing it with learned potentials"}, "ground_state": {"method": "r²SCAN", "program": "dft", "energy_above_hull_meV_per_atom": 26, "magnetic_order": "none"}, "notes_on_the_results": {"notes": ["The bands have a gap of 1.41 eV, against a gap of 1.42 eV without spin–orbit coupling.", "The sums count the calculated bands' states within 1.2 eV of the band edges, with BoltzTraP2's limit on the Fermi function's argument (fd._FD_XMAX) set to 60. For the second set, our script finds the mean squared velocity at each energy in bins of 0.005 meV, on up to eight randomly shifted k-meshes.", "BoltzTraP2 interpolated the bands from 2,347 k-points that symmetry leaves distinct, and misses further points near the edges by about 2 meV. The crystal's lattice planes lie up to 13.1 Å apart, so each k-point near a band edge was put on a line of 16 across the zone, at right angles to those planes. As a check, the sums were repeated with lines of half as many, and with a Fourier series that is smoother from one line to the next, each time with other random shifts. That changes the given tables of Seebeck coefficients and conductivities by 5% or less, with a coefficient's size taken as at least 86 μV/K and at most 500. Any that it changes by over 5%, or doesn't give, is null, as is an axis's coefficient wherever its conductivity is. So is any mass or power factor that rests on one, or itself changes by over 10%, or whose best doping isn't settled.", "The undoped values hang on the gap, and the coefficient above all on the assumption that electrons and holes have the same relaxation time. At 600 and 900 K they hold only for a perfect crystal, since a real one's defects can outnumber so few carriers. At 300 K so few carriers cross the gap that they aren't given.", "The remaining notes are on the crystal's structure and ground state.", "The crystal lies 26 meV per atom above another structure of this formula, one from our own calculations in space group Cm."]}, "run_times": {"this_property": ["r²SCAN+SOC single point with band energies, 6 runs (28 atoms, 24 k-points): from 29 s (bands at 33 k-points) to 4.1 min (bands at 134 k-points) on 16 vCPUs, summing to 15 min.", "r²SCAN+SOC single point with band energies, 9 runs (28 atoms, 24 k-points): from 4.4 min to 9.3 min (both of those: bands at 193 k-points) on 16 vCPUs (Intel Xeon), summing to 58 min.", "BoltzTraP2, band interpolation and Boltzmann transport, 3 runs (28 atoms, 42 bands): from 1.8 min to 2.1 min (both of those: 2,347 irreducible k-points) on 4 vCPUs (AMD EPYC), summing to 5.8 min.", "Together these used 20 vCPU-hours."]}}